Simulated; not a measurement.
{"formula": "Sn7GeO16", "space_group": "Immm", "property": "point defect", "of": {"defect": "interstitial Ge"}, "method": {"name": "r²SCAN supercell at one k-point, searched from several starting structures in PBEsol, relaxed in VASP, given its energies by single points in our DFT code, corrected for its size, and set against HSE06's band edges", "program": "VASP 6.6.1 for the supercells' structures, with our DFT code for their energies, our DFT code for the band edges and the permittivity, and pydefect 0.10.1 for the correction", "known_error": "This sort of defect wasn't checked systematically, but donors' levels deeper than 0.1 eV were 0.4 eV from measured ones on average, and anion vacancies' 0.6 eV; formation energies were 0.5 eV off for Schottky and Frenkel pairs, nearly all in halides, and a like calculation of neutral oxygen vacancies was 0.8 eV off. All those tests but the oxygen vacancies' had VASP's energies for the supercells, and not our DFT code's. The cells weren't relaxed again in our DFT code, which would usually change the energies only slightly."}, "notes": ["Charges from +4 to 0 were calculated, in a supercell of 120 atoms whose images lie 12.3 Å apart. There, at one mean-value k-point, away from Γ, VASP relaxed 19 defect structures with PBEsol, and then, with r²SCAN, the best at each charge that the defect held. A relaxation stops, often at its first step in the second functional, once it is predicted to gain under 4 meV more in the first or 8 meV in the second, and that gain is counted. One that runs out of steps may have up to 50 meV left. The size correction (after Kumagai and Oba) uses a static permittivity of 9.9 to 13.1 by axis.", "The remaining notes are on the crystal's structure and ground state.", "The gap of an oxide of Zn, Cd, In or tetravalent Sn in r²SCAN is often half the real one."], "caution": "Some of these results are doubtful; see the notes after them.", "structure": {"cell": {"a": 6.671, "b": 6.682, "c": 12.634}, "sites": [["Sn", "2a", 0, 0, 0], ["Sn", "4i", 0, 0, 0.2544], ["Sn", "4j", 0.5, 0, 0.1233], ["Sn", "4j", 0.5, 0, 0.3765], ["Ge", "2c", 0.5, 0.5, 0], ["O", "4e", 0.3035, 0, 0], ["O", "4f", 0.2051, 0.5, 0], ["O", "8l", 0, 0.1872, 0.3849], ["O", "8l", 0, 0.1944, 0.1268], ["O", "8m", 0.3064, 0, 0.2491]], "relaxed_in": "r²SCAN", "starting_structure": "an ordered model of a disordered alloy, made by putting other elements into a structure from the Materials Project or the Crystallography Open Database and relaxing it with the learned potential PET-OMat"}, "values": {"host_band_gap_eV": 2.84, "stable_charges": [4, 2, 1, 0], "further_charges_may_be_stable": true, "transition_levels": [{"charges": "+4/+2", "above_valence_band_eV": 2.56, "below_conduction_band_eV": 0.28}, {"charges": "+2/+1", "above_valence_band_eV": 2.75, "below_conduction_band_eV": 0.09, "kind": "shallow donor"}, {"charges": "+1/0", "above_valence_band_eV": 2.81, "below_conduction_band_eV": 0.02, "kind": "shallow donor"}], "formation_energy_with_fermi_level_at_valence_band_top_eV": {"+4": -7.03, "+2": -1.92, "+1": 0.83, "0": 3.65}, "formation_energy_with_fermi_level_in_mid_gap_eV": -1.36, "growth_for_these_energies": {"favours_the_defect": "most", "chemical_potentials_from_elements_at_0_K_eV": {"Ge": 0.0}, "in_equilibrium_with": ["the phases into which the crystal would decompose, in its place", "elemental Ge"]}, "opposite_growth": {"chemical_potentials_from_elements_at_0_K_eV": {"Ge": -3.25}, "in_equilibrium_with": ["the phases into which the crystal would decompose, in its place", "O₂ gas at 1000 K and 1 bar", "solid SnO₂ from the Materials Project"], "adds_to_formation_energy_eV": 3.25}}, "ground_state": {"method": "r²SCAN", "program": "our DFT code", "energy_above_hull_meV_per_atom": 20, "magnetic_order": "none"}, "notes_on_the_results": {"notes": ["Aligned by the mean electrostatic potential, HSE06's valence-band top lies 0.90 eV below r²SCAN's, and its conduction-band bottom 0.17 eV above r²SCAN's, whose gap is 1.76 eV with the supercell's settings. These values leave out spin–orbit coupling, which hardly changes the ground state's gap. Unless it is said below, a deep level stays put while those edges move, so its depth changes by that edge's shift.", "The formation energies and levels are from single points in our DFT code with r²SCAN, at the same k-point, on the structures that VASP relaxed: the perfect cell's and the defect's at charges of +4 and +2. The elements' energies are our DFT code's too, as the chemical potentials are. The structures, the spins, the orbitals that decide which states count and the band masses are VASP's. So are r²SCAN's own gap and band edges above. Any other structure's energy is VASP's, plus the two codes' difference at the nearest of those charges.", "The level (+4/+2) is where those two charges cross, but the charge +3 may be stable between them, since no state was found that holds its electron, but with a calculated band mass of 0.23 free-electron masses that would be bound too tightly for a hydrogen-like model. The charge of +2 may not be stable at all, since the state at a charge of +3 may lie lower. The level (+2/+1) is shallow: no deeper state of its electron was found by a search that began in PBEsol, and a hydrogen-like model with a calculated band mass of 0.23 free-electron masses binds it by roughly 0.088 eV. The level (+1/0) is shallow: no deeper state of its electron was found by a search that began in PBEsol, and a hydrogen-like model with a calculated band mass of 0.23 free-electron masses binds it by roughly 0.022 eV.", "At a charge of +2, it has 4 O at 1.81 to 1.95 Å, and one Sn atom has moved 1.2 Å away from it. At a charge of +4, it has 6 O at 1.80 to 1.99 Å.", "These energies put the crystal 20 meV per atom above its competing phases of other formulas, which is within the functional's error, so it is taken as level with them, which narrows the chemical potentials' range or fixes them.", "No run was made at a negative charge, since the search stops where PBEsol shows no level of the defect's own for more electrons, so such a state isn't ruled out.", "These further numbers aren't settled. With a calculated band mass of 0.23 free-electron masses, a hydrogen-like model would bind the electron at a charge of +3 by roughly 0.35 eV, though it doesn't hold for so tight an orbit.", "O₂ is taken as no richer than at 1000 K and 1 bar, and all else is at 0 K. With the Fermi level less than 1.76 eV above the valence-band top its energy is below zero, so it would form until it had pushed the Fermi level back.", "The size correction reaches 2.8 eV, so the energy at a charge of +4 is less sure. Only its likeliest places were calculated, so a lower one may have been missed. Only the nearest neighbours are listed, so longer bonds may be left out. HSE06 often makes so wide a gap too narrow, by a few tenths of an eV or, in the widest, by over 2 eV, so levels may lie further from one edge or both than is given, and one just inside the true gap may be missed. The edges' error also passes into the formation energies of charged states, and of those with a shallow or localised carrier."]}, "run_times": {"this_property": ["Our DFT code, r²SCAN single point, 4 runs: from 11 s (24 atoms, 32 k-points) to 58 s (121 atoms, 1 k-point, charged cell) on 4 vCPUs, summing to 2.5 min.", "Our DFT code, HSE06 single point (24 atoms, 32 k-points): 51 s on 16 vCPUs (AMD EPYC).", "Our DFT code, r²SCAN single point with band energies (24 atoms, 75 k-points, bands at 4 k-points): 14 s on 4 vCPUs (AMD EPYC).", "Our DFT code, r²SCAN DFPT Γ-point phonons, permittivity and Born charges with their ground state (24 atoms, 72 k-points, further k-points of its own for the field's response): 2.2 min on 16 vCPUs (AMD EPYC).", "pydefect, finite-size charge corrections, 16 runs: 2 to 4 s each on 4 vCPUs (AMD EPYC), summing to 51 s.", "Its runs, timed or not, include those on the perfect crystal, and any on an element, but not those behind its hull of competing phases."]}}